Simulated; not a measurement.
{"formula": "CaF2", "space_group": "Fm-3m", "property": "Seebeck coefficient against doping and temperature", "of": {"carriers": "electrons"}, "method": {"name": "Boltzmann equation at a constant relaxation time, on HSE06's bands with spin–orbit coupling, as our own script fitted them to its levels and r²SCAN's", "program": "The DFT code and BoltzTraP2 26.3.1", "known_error": "In our only tests with gaps over 1 eV in r²SCAN, on three oxides and TiCoSb, whose gaps reach 2.2 eV, it fell short of all 14 measured coefficients, typically by a third."}, "notes": ["BoltzTraP2 interpolated the bands from 449 k-points that symmetry leaves distinct, and misses further points near the edges by about 1 meV.", "Each mass is that of one parabolic band with as many electrons and the same conductivity or Seebeck coefficient.", "While one sign of carrier conducts, the coefficient depends on how the relaxation time changes with energy, and not on its length. The second set of values has scattering in proportion to the density of states, which in doped crystals missed measurements by more, nearly always falling short, and sometimes had the wrong sign.", "The highest power factor is sought among the dopings of 10¹⁷ to 10²¹ per cm³ that give the coefficient the carriers' own sign, and leave the Fermi level within 0.5 eV of the gap.", "Doping only moves the Fermi level in the static crystal's bands, which is crude at 10²¹ per cm³. Phonon drag and polarons are left out, and whether the crystal can be so doped or so heated isn't calculated.", "The remaining notes are on the crystal's structure and ground state.", "The gap of a halide in r²SCAN is typically 25 to 35% too narrow, by our tests."], "caution": "Some of these results are doubtful; see the notes after them.", "structure": {"cell": {"a": 5.439}, "sites": [["Ca", "4a", 0, 0, 0], ["F", "8c", 0.25, 0.25, 0.25]], "relaxed_in": "r²SCAN", "starting_structure": "a calculated one from the Open Quantum Materials Database"}, "values": {"net_doping_per_cm3": [1e+18, 1e+19, 1e+20, 1e+21], "seebeck_coefficient_microvolt_per_K": {"300 K": [-418, -226, -75, null], "600 K": [-508, -312, -134, null], "900 K": [-560, -363, -177, null]}, "seebeck_coefficient_with_scattering_by_density_of_states_microvolt_per_K": {"300 K": [-368, -183, -51, null], "600 K": [-460, -266, -98, null], "900 K": [-512, -316, -135, null]}, "conductivity_over_relaxation_time_1e18_per_ohm_m_s": {"300 K": [0.05, 0.5, 4.9, null], "600 K": [0.049, 0.49, 4.8, null], "900 K": [0.048, 0.48, 4.8, null]}, "fermi_level_above_the_conduction_band_bottom_eV": {"300 K": [-0.06, 0.01, 0.13, null], "600 K": [-0.17, -0.05, 0.12, null], "900 K": [-0.31, -0.13, 0.09, null]}, "conductivity_mass_in_electron_masses": {"300 K": [0.56, 0.56, 0.57, null], "600 K": [0.57, 0.57, 0.58, null], "900 K": [0.58, 0.58, 0.59, null]}, "seebeck_mass_in_electron_masses": {"300 K": [0.55, 0.56, 0.56, null], "600 K": [0.56, 0.56, 0.56, null], "900 K": [0.56, 0.56, 0.56, null]}, "highest_power_factor_over_relaxation_time_1e10_W_per_m_K2_s": {"300 K": 3.1, "600 K": 8.7, "900 K": 16}, "doping_at_that_power_factor_per_cm3": {"300 K": 4e+19, "600 K": 1e+20, "900 K": 2e+20}, "seebeck_coefficient_at_that_power_factor_microvolt_per_K": {"300 K": -131, "600 K": -131, "900 K": -134}, "gap_of_these_bands_eV": 9.45}, "ground_state": {"method": "r²SCAN", "program": "dft", "energy_above_hull_meV_per_atom": 0, "magnetic_order": "none"}, "notes_on_the_results": {"notes": ["The bands are r²SCAN's, corrected by a fit to HSE06's own levels at 75 k-points. Near the edges the fit misses a point that is left out of it by about 1 meV, on average.", "The bands have a gap of 9.45 eV, against a gap of 8.03 eV in r²SCAN with spin–orbit coupling.", "Within 0.3 eV of their bottom, the conduction bands have minima at Γ (one valley).", "A null Seebeck coefficient at one doping is where the Fermi level would lie over 0.5 eV beyond the gap, which wasn't calculated.", "The remaining notes are on the crystal's structure and ground state.", "The crystal's relaxation began in space group Immm with 3 atoms in the primitive cell, and ended within 0.03 Å of the higher symmetry of space group Fm-3m.", "Only estimates put some other structures of this formula higher, so one may still be lower. They rest partly on a stored DFT result in the DFT code's r²SCAN+rVV10, shifted by a fit to the scale of the DFT code's r²SCAN, and partly on a structure that a learned potential relaxed, and DFT didn't."]}, "run_times": {"this_property": ["r²SCAN+SOC single point with band energies, 3 runs (3 atoms, 6×6×6 k-mesh): from 7 s (bands at 21 k-points) to 12 s (bands at 171 k-points) on 4 vCPUs (Intel Xeon), summing to 26 s.", "r²SCAN+SOC single point with band energies (3 atoms, 6×6×6 k-mesh, bands at 297 k-points): 4 s on 16 vCPUs (AMD EPYC).", "Gaussian-process model of a hybrid's correction to the bands, 3 runs: 2 s each on 4 vCPUs (AMD EPYC), summing to 6 s.", "HSE06+SOC single point with band energies, 2 runs (3 atoms, 5×5×5 k-mesh, light settings): 8 s (bands at 28 k-points) and 8 s (bands at 20 k-points) on 16 vCPUs (AMD EPYC).", "BoltzTraP2, band interpolation and Boltzmann transport (3 atoms, 5 bands, 449 irreducible k-points): 20 s on 4 vCPUs (AMD EPYC).", "BoltzTraP2, band interpolation and search for valleys (3 atoms, 5 bands, 449 irreducible k-points): 12 s on 4 vCPUs (AMD EPYC).", "Together these used 9.6 vCPU-minutes."]}}